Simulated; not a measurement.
{"material": "amorphous AlN", "defect": "Hf in place of Al", "method": "These results are calculated by density functional theory, in the hybrid HSE06 unless a key names another functional. The film is modelled by 6 periodic cells, with no surface, which were chosen from 12 for a low energy and a wide gap. First the learned potential PET-MAD-S 1.6 quenched them from the melt at about 100 K/ps, with springs to keep hot anions from pairing. r²SCAN then aged each by keeping whichever of over 100 local disturbances lowered it, and r²SCAN+rVV10 relaxed it to zero stress. Plain r²SCAN then relaxed its atoms once more. Each site is a random Al atom of a cell. The film only relaxes about the defect, and isn't melted or annealed with it, so an impurity that was there during growth may be bonded otherwise. Our plane-wave PAW DFT code relaxed each charge at fixed volume and spin, first in r²SCAN (500 eV) from distorted starts and from the neighbouring charges' structures, and then in HSE06 (450 eV) from the best of those, at the k-point (¼, ¼, ¼), with Γ too for the band edges. Spin–orbit coupling and zero-point motion are left out. Charged cells have Kumagai and Oba's correction, and vertical levels that of Gake et al., both in our own code, with the film's dielectric constants from perturbation theory in r²SCAN, at Γ in one to three of its cells.", "known_error": "In our tests, mostly on vacancies, H and main-group guests in oxides and nitrides, a site's thermodynamic level in HSE06 moved by 0.05 eV in VASP at the same structures (root mean square), by 0.2 in a cell four times as large, and by 0.2 with 60% more starts, which moved a mean of six sites by 0.1. Most hardly moved, and a few by 1 eV or more. Those starts moved HSE06's vertical levels by 0.4 eV, and formation energies in both HSE06 and r²SCAN by 0.2, apart from two sites in Si₃N₄. Where we compared them, HSE06's gaps of such cells lay from about 1.5 eV under measured ones (SiO₂ and AlN) to about 1 over (Nb₂O₅), so whether a level near an edge is in a real film's gap isn't settled.", "check_against_measurements": "We found no measured level of an identified defect in an amorphous nitride. In HSE06, eleven vertical levels in amorphous oxides were 0.9 eV from measured absorption, photoemission and detrapping energies (root mean square), which misses our bar of 0.6, though an absorption also has the attraction that these leave out. The error in a change was 1.2 eV, against 2.1 for predicting none. HSE06's thermodynamic levels in two silicate glasses failed against redox potentials in melts: under 80% of pairs were in order, and changes were worse than predicting none. A melt compensates each charge and these cells don't, and the errors follow the defect's charge, by about 1 eV for each unit.", "definitions": "A level is the Fermi level at which two relaxed charges are equal in energy, whatever barrier lies between them. A vertical level keeps the atoms of its first charge, and has no attraction between electron and hole. Each method's edges are its own highest filled and lowest empty levels of the same cell with nothing added. They can be tail states, and they and the film's own traps can lie on the miscoordinated atoms that a fast quench leaves. U is the level at which a charge gains an electron less that at which it loses one. It is given only at sites where every carrier is on or beside the defect, and the spin on the Hf changes in both steps with no bond between anions made or broken, so its mean needn't be the difference of the mean levels. A carrier counts as spread if under about half of it lies in a sphere of 15 atoms' volume. So small a cell can't hold a shallow, hydrogen-like state. A state with no unpaired electron is spin-restricted. Each method has its own state of each charge, which is the lowest that it found, except that one with a spread carrier has to be 0.7 eV lower to count, and one with a carrier trapped elsewhere 0.5 eV. Charges that weren't tried can be lower, as the film itself can trap further carriers. A bond is any contact within 0.45 Å of the covalent radii's sum that no third atom bridges at over 80°. Formation energies have the Fermi level at the method's own valence edge, and exchange atoms with hcp Hf and fcc Al. They leave out what the glass itself gained, where undoing the defect shows a gain. If the Hf held all the change, its formal valence would be the charge plus 3. An atom's spin or share is that in its Voronoi cell.", "charges_tried": ["+1", "0", "−1"], "site": "5 of 6", "place_angstrom": [1.4, 5.69, 9.27], "bonds_of_the_Al_that_was_there_in_r2scan": "N at 1.81, N at 1.88, N at 1.92, N at 1.96 Å", "the_host_cells_atoms_by_number_of_bonds_in_r2scan": {"Al": {"3": 2, "4": 50, "5": 2}, "N": {"3": 3, "4": 48, "5": 3}}, "structure_before_relaxing_made_from_the_r2scan_host": {"lattice_angstrom": [[10.479, -0.015, 0.032], [-0.015, 10.631, 0.062], [0.032, 0.062, 10.522]], "positions_angstrom": {"Al1": [3.15, 1.69, 5.89], "Al2": [1.75, 6.84, 5.74], "Al3": [10.29, 4.78, 3.6], "Al4": [6.52, 10.63, 10.24], "Al5": [8.08, 7.09, 2.48], "Al6": [2.25, 2.77, 8.8], "Al7": [0.48, 4.71, 6.62], "Al8": [5.97, 8.87, 3.47], "Al9": [9.98, 8.97, 7.02], "Al10": [8.47, 1.55, 9.95], "Al11": [3.83, 9.45, 5.52], "Al12": [2.97, 8.74, 2.9], "Al13": [4.85, 1.46, 7.86], "Al14": [4.55, 6.6, 1.9], "Al15": [8.0, 0.51, 7.07], "Al16": [7.97, 5.59, 5.41], "Al17": [8.32, 9.63, 1.28], "Al18": [0.63, 9.84, 2.33], "Al19": [9.01, 6.24, 8.34], "Al20": [2.17, 10.35, 8.19], "Al21": [5.87, 0.84, 5.16], "Al22": [10.29, 8.22, 10.36], "Al23": [2.81, 4.69, 3.76], "Al24": [7.61, 2.98, 6.95], "Al25": [4.69, 9.55, 8.3], "Al26": [9.5, 5.53, 0.59], "Al27": [3.67, 4.59, 6.86], "Al28": [9.61, 3.19, 1.52], "Al29": [6.46, 1.45, 2.33], "Al30": [1.29, 6.65, 1.68], "Al31": [5.45, 3.51, 4.5], "Al32": [6.77, 8.62, 6.18], "Al33": [7.8, 8.93, 8.92], "Al34": [0.27, 1.67, 6.6], "Al35": [8.44, 10.18, 4.32], "Al36": [1.11, 10.14, 5.19], "Al37": [10.3, 7.6, 4.13], "Al38": [8.29, 2.49, 4.54], "Al39": [2.15, 4.25, 1.29], "Al40": [4.29, 5.2, 9.83], "Al41": [3.2, 1.28, 3.08], "Al42": [3.3, 7.14, 7.7], "Al43": [6.4, 7.1, 0.09], "Al44": [0.46, 1.57, 3.57], "Al45": [6.67, 4.56, 1.71], "Al46": [0.76, 0.87, 0.32], "Al47": [4.6, 3.0, 1.59], "Al48": [9.87, 3.48, 9.01], "Al49": [4.78, 6.69, 4.98], "Al50": [6.12, 6.61, 7.74], "Al51": [3.08, 8.1, 10.41], "Al52": [7.17, 4.3, 9.81], "Al53": [3.65, 0.27, 0.32], "N54": [0.52, 8.19, 5.66], "N55": [8.35, 9.56, 6.15], "N56": [5.46, 4.02, 0.19], "N57": [6.38, 1.46, 6.85], "N58": [1.44, 0.96, 2.08], "N59": [7.03, 8.83, 0.12], "N60": [2.55, 4.32, 9.96], "N61": [4.51, 6.86, 0.05], "N62": [4.45, 1.88, 4.63], "N63": [1.21, 5.18, 4.79], "N64": [0.7, 3.12, 7.72], "N65": [4.61, 1.12, 1.71], "N66": [10.1, 2.3, 10.51], "N67": [3.46, 7.63, 5.92], "N68": [1.12, 8.05, 2.85], "N69": [10.17, 9.85, 0.72], "N70": [7.52, 0.82, 0.94], "N71": [9.23, 7.23, 1.07], "N72": [8.23, 4.23, 0.87], "N73": [10.2, 10.42, 3.93], "N74": [2.76, 10.07, 4.18], "N75": [8.03, 3.07, 8.78], "N76": [2.99, 3.21, 2.56], "N77": [7.16, 3.85, 5.32], "N78": [7.3, 1.01, 3.95], "N79": [6.04, 3.28, 2.76], "N80": [4.96, 0.36, 9.4], "N81": [1.91, 5.82, 7.39], "N82": [6.17, 8.52, 7.93], "N83": [3.09, 8.7, 8.66], "N84": [1.46, 1.66, 5.15], "N85": [6.47, 6.35, 1.88], "N86": [8.98, 1.88, 6.21], "N87": [9.02, 6.21, 3.88], "N88": [6.53, 6.78, 5.82], "N89": [3.71, 0.08, 6.93], "N90": [3.1, 9.31, 1.16], "N91": [3.58, 2.82, 7.44], "N92": [2.9, 5.79, 2.19], "N93": [2.22, 0.99, 9.6], "N94": [9.24, 5.37, 6.74], "N95": [5.63, 9.62, 5.1], "N96": [1.43, 7.2, 10.4], "N97": [7.24, 6.08, 9.14], "N98": [9.44, 8.08, 8.59], "N99": [7.76, 8.91, 3.01], "N100": [4.2, 4.88, 5.02], "N101": [8.02, 0.14, 8.86], "N102": [0.66, 10.47, 7.12], "N103": [4.56, 7.74, 3.34], "N104": [0.38, 4.84, 1.72], "N105": [4.53, 5.74, 8.02], "N106": [10.12, 5.24, 9.42], "N107": [9.69, 2.97, 3.39], "Hf108": [1.4, 5.69, 9.27]}}, "gap_in_hse06_ev": 3.39, "gap_in_r2scan_ev": 2.66, "levels": [{"charges": "+1/0", "above_valence_edge_in_hse06_ev": 3.0, "below_conduction_edge_in_hse06_ev": 0.39, "above_valence_edge_in_r2scan_ev": 2.4}, {"charges": "0/−1", "above_valence_edge_in_hse06_ev": 3.11, "below_conduction_edge_in_hse06_ev": 0.28, "above_valence_edge_in_r2scan_ev": 2.95, "notes_on_hse06": ["Here a carrier lies mainly on the film's atoms beyond the defect's first neighbours at charge −1, in a trap that the film has anyway or that the defect made."]}], "vertical_levels": [{"from_charge": "0", "to_charge": "+1", "above_valence_edge_in_hse06_ev": 1.92, "below_conduction_edge_in_hse06_ev": 1.47}], "states_in_hse06": [{"charge": "+1", "unpaired_electrons": 0, "lowest_of_the_charges_tried_at_fermi_levels": "below 3.00 eV", "formation_energy_in_r2scan_ev": -0.61, "correction_included_in_hse06_ev": 0.49, "bonds_of_the_added_Hf": "N at 1.96, N at 2.02, N at 2.06, N at 2.08 Å", "unpaired_electrons_tried_in_either_method": [0], "starts": {"HSE06": 1, "r²SCAN": 7}, "largest_force_ev_per_angstrom": 0.013, "relaxed_positions_of_atoms_that_moved_over_0.15_angstrom": {"N60": [2.63, 4.2, 10.02], "N81": [1.96, 5.82, 7.23]}}, {"charge": "0", "unpaired_electrons": 1, "carriers": "on or beside the defect", "lowest_of_the_charges_tried_at_fermi_levels": "above 3.00 eV and below 3.11 eV", "formation_energy_in_r2scan_ev": 1.8, "bonds_of_the_added_Hf": "N at 2.02, N at 2.05, N at 2.08, N at 2.11 Å", "atoms_with_most_spin": [{"atom": "Hf108", "spin": 0.31}, {"atom": "Al42", "spin": 0.24, "from_the_added_atom_angstrom": 2.8, "bonds": "N at 1.87, N at 1.88, N at 1.92, N at 2.08 Å"}], "other_minima": [{"uncorrected_energy_over_this_in_hse06_ev": -0.35, "unpaired_electrons": 1, "carriers": "some trapped elsewhere in the film"}], "unpaired_electrons_tried_in_either_method": [1], "starts": {"HSE06": 3, "r²SCAN": 10}, "largest_force_ev_per_angstrom": 0.023, "relaxed_positions_of_atoms_that_moved_over_0.15_angstrom": {"N60": [2.65, 4.16, 10.03], "N81": [1.98, 5.66, 7.16]}}, {"charge": "−1", "unpaired_electrons": 0, "carriers": "some trapped elsewhere in the film", "lowest_of_the_charges_tried_at_fermi_levels": "above 3.11 eV", "formation_energy_in_r2scan_ev": 4.75, "correction_included_in_hse06_ev": 0.06, "bonds_of_the_added_Hf": "N at 1.96, N at 2.01, N at 2.06, N at 2.08 Å", "shortest_new_or_shortened_unbridged_contacts_between_the_films_cations": ["Al8–Al29 at 2.70 Å"], "trapped_pairs": [{"what": "a pair of electrons", "mainly_on": [{"atom": "Al8", "share": 0.37, "from_the_added_atom_angstrom": 7.3, "bonds": "N at 1.92, N at 1.93, Al at 2.70 Å"}, {"atom": "Al29", "share": 0.12, "from_the_added_atom_angstrom": 7.6, "bonds": "N at 1.89, N at 1.95, N at 1.99, N at 2.13, Al at 2.70 Å"}]}], "other_minima": [{"uncorrected_energy_over_this_in_hse06_ev": 0.06, "unpaired_electrons": 2, "carriers": "some away from the defect"}, {"uncorrected_energy_over_this_in_hse06_ev": 0.51, "unpaired_electrons": 0, "carriers": "on or beside the defect"}], "unpaired_electrons_tried_in_either_method": [0, 2], "starts": {"HSE06": 3, "r²SCAN": 14}, "largest_force_ev_per_angstrom": 0.016, "relaxed_positions_of_atoms_that_moved_over_0.15_angstrom": {"Al2": [1.68, 6.89, 5.53], "Al8": [5.85, 9.23, 3.25], "Al29": [6.3, 1.13, 2.37], "Al37": [10.0, 7.85, 4.01], "N65": [4.48, 1.22, 1.58], "N81": [1.91, 5.86, 7.21], "N99": [8.2, 8.79, 3.18]}}]}